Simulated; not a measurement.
{"material": "amorphous Si₇₉Mg₂₁ oxynitride with 58% N", "family": "silicate glasses and oxynitrides", "design": {"base": "Si", "second": "Mg", "second_percent": 21, "third": null, "third_percent": 0, "fourth": null, "fourth_percent": 0, "nitrogen": 58}, "nominal_atomic_percent": {"Mg": 8.8, "N": 33.71, "O": 24.41, "Si": 33.09}, "method": "One cell of this glass, which learned potentials quenched from the melt and DFT then relaxed. One cell's values scatter about the glass's. Springs kept the hot anions from pairing. So fast a quench leaves more disorder than a real glass has, and the composition may really crystallise or unmix. VASP then calculated the cells in r²SCAN+rVV10 at one k-point, without spin. A cell counts as relaxed if no force is over 0.15 eV/Å. A learned potential proposes how the ions follow a strain or a field, and directions in which it slides are pinned. That can leave one cell's modulus a fifth too high. The moduli are Voigt's averages, an upper bound. Neighbours are counted within 1.32 times the cation's usual distance to its three nearest anions, and their means are over the cations. The mean bond length averages each kind of bond's median. The formation energy is from the elements' crystals and molecules, whose runs had their own cutoff and k-meshes, with no correction. The electrons' responses are plain r²SCAN's. The spectrum is of independent electrons on a finer mesh, with the empty bands raised by HSE06's shift. Tauc's line is fitted where α is 30,000 to 200,000 per cm, and no gap is given where it ends well below the cells' lowest transitions. The index is at 633 nm, from ε∞ in a finite field, with that spectrum's dispersion.", "check_against_measurements": {"summary": "Against measurements on dense films and bulk glasses of oxides and oxynitrides, this method's mean error, and its root-mean-square error in a change, were: density 1% low and 5% (45 cases); Young's modulus 18% low and 21% (29 cases); index 1% high and 3% (34 cases); dielectric constant κ 3% low and 37% (76 cases); Tauc gap 13% low and 23% (31 cases, and 1 with no value). Over amorphous materials of all sorts, they were 1% high and 2% for 50 bond lengths, and 1% high and 13% for 53 coordination numbers. No formation energy or thermal conductivity was compared.", "properties": {"density": {"bar": "met", "least_change_taken_as_resolved": "12%"}, "Young's modulus": {"bar": "missed, with an error in a change of 21% (23% among films), against a bar of 11% and 64% for predicting no change", "least_change_taken_as_resolved": "26%"}, "refractive index": {"bar": "missed, with an error in a change of 4.1% among films, against a bar of 3.5% and 19% for predicting no change", "least_change_taken_as_resolved": "7%"}, "dielectric constant κ": {"bar": "missed, with an error in a change of 37% (45% among films), against a bar of 15% and 90% for predicting no change", "least_change_taken_as_resolved": "57%"}, "Tauc gap": {"bar": "missed, with an error in a change of 23%, against a bar of 9% and 39% for predicting no change", "least_change_taken_as_resolved": "26%"}, "mean bond length": {"bar": "missed, with an error in a change of 2.7% among films, against a bar of 2% and 22% for predicting no change", "least_change_taken_as_resolved": "4%"}, "mean coordination number": {"bar": "missed, with an error in a change of 13% (15% among films), against a bar of 10% and 69% for predicting no change", "least_change_taken_as_resolved": "17%"}}}, "atoms_in_the_cell": {"Mg": 9, "N": 34, "O": 24, "Si": 33}, "density_g_per_cm3": 2.823, "youngs_modulus_gpa": 162.897, "mean_coordination": 4.167, "mean_bond_length_angstrom": 1.811, "formation_energy_ev_per_atom": -1.782, "static_dielectric_constant": 7.398, "refractive_index": 1.826, "tauc_gap_ev": 5.103, "bulk_modulus_gpa": 114.202, "shear_modulus_gpa": 64.525, "electronic_dielectric_constant": 3.257, "hse06_gap_between_levels_at_gamma_ev": 4.105, "failures": [], "structure_from_the_learned_potential": {"cubic_cell_side_angstrom": 10.583, "positions_angstrom": {"Mg": [[9.088, 3.821, 1.866], [4.309, 4.708, 6.574], [2.51, 6.963, 0.947], [9.999, 8.853, 6.664], [6.638, 4.59, 4.038], [7.9, 8.056, 8.495], [1.123, 9.401, 1.641], [9.877, 3.289, 9.22], [3.027, 2.506, 8.683]], "N": [[4.215, 9.066, 8.546], [2.595, 4.229, 7.68], [7.076, 3.234, 2.198], [8.497, 4.443, 5.197], [4.4, 0.091, 0.233], [5.547, 4.665, 10.532], [2.674, 5.23, 10.344], [4.618, 1.85, 2.728], [5.749, 8.793, 3.887], [9.668, 6.983, 4.052], [5.729, 6.02, 2.744], [9.119, 1.564, 5.182], [1.436, 5.336, 5.477], [7.206, 0.531, 3.32], [8.351, 4.093, 10.45], [4.449, 4.344, 4.488], [6.007, 8.422, 6.969], [1.464, 6.628, 7.966], [9.586, 9.136, 8.576], [4.498, 6.196, 8.435], [9.295, 6.812, 6.886], [6.692, 10.485, 8.893], [8.231, 9.299, 5.26], [7.206, 6.738, 9.841], [7.777, 8.233, 2.555], [4.607, 7.545, 0.305], [5.253, 0.517, 6.605], [9.174, 1.409, 9.121], [7.133, 6.835, 4.971], [2.116, 1.23, 1.54], [7.431, 2.321, 7.245], [6.515, 2.548, 4.896], [2.144, 3.381, 3.489], [6.607, 1.989, 10.2]], "O": [[10.462, 4.479, 7.698], [2.755, 6.123, 3.221], [8.978, 5.913, 1.502], [9.846, 6.154, 9.585], [2.379, 8.854, 0.26], [0.184, 0.091, 0.146], [3.876, 4.335, 1.944], [0.565, 10.448, 5.838], [1.76, 9.382, 3.429], [3.125, 9.859, 5.644], [1.151, 8.118, 5.716], [0.586, 7.457, 1.704], [3.454, 1.844, 5.186], [0.319, 5.034, 2.853], [0.034, 2.471, 1.625], [4.883, 3.056, 7.292], [3.532, 7.112, 6.272], [9.636, 9.941, 3.405], [1.096, 2.493, 9.719], [0.801, 2.653, 6.187], [3.775, 2.64, 0.058], [2.711, 1.001, 7.62], [0.761, 1.282, 3.889], [6.7, 10.041, 1.051]], "Si": [[10.348, 6.149, 8.044], [6.668, 8.476, 5.392], [3.745, 2.857, 3.966], [6.065, 0.375, 10.459], [3.937, 4.277, 0.356], [8.086, 2.878, 5.693], [9.802, 10.497, 9.365], [0.863, 1.583, 0.396], [4.273, 5.371, 3.119], [1.906, 6.813, 6.308], [4.498, 7.658, 7.559], [3.8, 1.381, 1.205], [8.508, 0.216, 4.346], [6.726, 9.626, 2.615], [7.541, 1.507, 8.759], [6.512, 7.292, 3.352], [3.9, 8.982, 10.312], [6.347, 2.023, 3.185], [0.211, 1.404, 5.384], [6.816, 3.516, 0.426], [8.933, 8.483, 3.773], [10.182, 6.483, 2.474], [3.548, 0.682, 6.333], [1.724, 9.49, 4.967], [8.715, 6.129, 5.403], [5.881, 2.112, 6.506], [8.469, 5.805, 10.438], [2.764, 5.59, 8.716], [1.669, 4.986, 3.802], [1.293, 2.18, 2.716], [1.217, 4.116, 6.741], [5.53, 9.922, 7.793], [5.543, 6.374, 10.056]]}}, "structure_relaxed_by_dft": {"cubic_cell_side_angstrom": 10.566, "positions_angstrom": {"Mg": [[9.075, 3.816, 1.863], [4.314, 4.696, 6.582], [2.508, 6.965, 0.955], [9.988, 8.848, 6.645], [6.618, 4.585, 4.042], [7.913, 7.981, 8.412], [1.099, 9.374, 1.621], [9.876, 3.294, 9.218], [3.044, 2.491, 8.661]], "N": [[4.215, 9.044, 8.53], [2.591, 4.225, 7.672], [7.066, 3.237, 2.198], [8.488, 4.442, 5.181], [4.382, 0.099, 0.213], [5.535, 4.665, 10.524], [2.67, 5.234, 10.337], [4.613, 1.843, 2.727], [5.739, 8.775, 3.882], [9.647, 6.973, 4.042], [5.714, 6.01, 2.727], [9.106, 1.565, 5.179], [1.425, 5.326, 5.471], [7.19, 0.529, 3.33], [8.343, 4.092, 10.43], [4.438, 4.343, 4.496], [6.013, 8.396, 6.966], [1.468, 6.631, 7.951], [9.581, 9.097, 8.567], [4.497, 6.183, 8.422], [9.266, 6.811, 6.883], [6.683, 10.49, 8.879], [8.223, 9.283, 5.251], [7.198, 6.727, 9.802], [7.76, 8.23, 2.546], [4.6, 7.538, 0.301], [5.257, 0.501, 6.584], [9.166, 1.401, 9.101], [7.118, 6.82, 4.961], [2.114, 1.236, 1.539], [7.421, 2.342, 7.242], [6.502, 2.553, 4.896], [2.139, 3.379, 3.491], [6.602, 1.997, 10.193]], "O": [[10.448, 4.487, 7.697], [2.738, 6.118, 3.213], [8.948, 5.909, 1.502], [9.841, 6.159, 9.581], [2.365, 8.848, 0.252], [0.166, 0.083, 0.163], [3.87, 4.323, 1.954], [0.564, 10.42, 5.827], [1.758, 9.364, 3.401], [3.124, 9.829, 5.623], [1.145, 8.094, 5.684], [0.587, 7.434, 1.696], [3.451, 1.832, 5.182], [0.296, 5.011, 2.848], [0.02, 2.464, 1.625], [4.866, 3.034, 7.306], [3.538, 7.095, 6.255], [9.625, 9.936, 3.387], [1.101, 2.475, 9.694], [0.799, 2.643, 6.196], [3.775, 2.639, 0.056], [2.713, 0.973, 7.615], [0.762, 1.28, 3.889], [6.677, 10.047, 1.055]], "Si": [[10.337, 6.161, 8.038], [6.651, 8.461, 5.38], [3.742, 2.852, 3.966], [6.047, 0.387, 10.436], [3.927, 4.276, 0.365], [8.074, 2.882, 5.687], [9.786, 10.47, 9.35], [0.859, 1.576, 0.399], [4.262, 5.368, 3.126], [1.91, 6.802, 6.291], [4.498, 7.641, 7.547], [3.797, 1.381, 1.205], [8.498, 0.22, 4.345], [6.698, 9.618, 2.613], [7.531, 1.524, 8.752], [6.498, 7.274, 3.339], [3.889, 8.972, 10.292], [6.341, 2.023, 3.18], [0.21, 1.4, 5.385], [6.805, 3.523, 0.432], [8.922, 8.477, 3.756], [10.158, 6.469, 2.468], [3.551, 0.663, 6.322], [1.722, 9.467, 4.942], [8.704, 6.123, 5.39], [5.873, 2.104, 6.503], [8.456, 5.803, 10.419], [2.759, 5.585, 8.706], [1.652, 4.977, 3.797], [1.29, 2.179, 2.714], [1.214, 4.111, 6.735], [5.533, 9.899, 7.784], [5.539, 6.368, 10.039]]}}, "run_times": ["melt and quench on the learned potential PET-MAD-S 1.6 (with VASP's single points, to correct its pressure), 6 runs (96 to 103 atoms): 4,830 to 5,321 s each on 4 vCPUs (AMD EPYC).", "r²SCAN+rVV10 relaxation in VASP, 6 runs (96 to 103 atoms): 200 to 390 s each on 16 vCPUs (AMD EPYC, Intel Xeon).", "r²SCAN response to a field in VASP, 4 runs (96 to 100 atoms): 603 to 858 s each on 16 vCPUs (AMD EPYC, Intel Xeon).", "r²SCAN+rVV10 force constants in VASP, 4 runs (96 to 100 atoms): 363 to 887 s each on 16 vCPUs (AMD EPYC, Intel Xeon).", "r²SCAN+rVV10 elastic constants in VASP, 6 runs (96 to 103 atoms): 497 to 1,014 s each on 16 vCPUs (AMD EPYC, Intel Xeon).", "HSE06 levels in VASP, 4 runs (96 to 100 atoms): 92 to 179 s each on 16 vCPUs (AMD EPYC, Intel Xeon).", "r²SCAN optical spectrum in VASP, 4 runs (96 to 100 atoms): 284 to 504 s each on 16 vCPUs (AMD EPYC, Intel Xeon)."]}